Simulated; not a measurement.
{"formula": "Tl4YNp3Se8", "space_group": "R-3m", "property": "refractive index and optical absorption", "method": {"name": "r²SCAN+rVV10 by independent particles, moved to HSE06's gap, without excitons, local fields, phonons or spin–orbit coupling", "program": "dft", "known_error": "We have no test on magnets, and in our tests on 54 other crystals with direct gaps over 1.2 eV, it missed the refractive index measured below the gap by 3% on average."}, "notes": ["Spin–orbit coupling, which is left out, splits a partly filled f shell, and may change the gap and this spectrum markedly.", "The onsets share the error of HSE06's gap. We have no test on such magnets, and in our tests on four magnetic dioxides of actinides HSE06 missed the measured gap by 0.3 eV on average.", "The remaining notes are on the crystal's structure and ground state.", "A partly filled 5f shell has several states in r²SCAN, and a calculation can end in one that is up to 0.1 eV per atom above the lowest, with another gap and another ranking of the magnetic orders.", "The ground state's moments on neptunium are the spins alone, without the orbital moments that spin–orbit coupling brings. The real moments on neptunium, and their order, may be quite different, or they may vanish.", "r²SCAN puts the filled 5f levels of neptunium too high and the empty ones too low, so the real gap may be much wider than r²SCAN's.", "With spin–orbit coupling a gap in r²SCAN+rVV10 is usually too narrow, so it needn't be nearer the real one than the gap without.", "r²SCAN+rVV10 can choose the wrong magnetic order, or give one to a crystal that really has none."], "caution": "The crystal's structure or ground state is in some doubt; see the notes after the results.", "structure": {"cell": {"a": 8.477, "c": 22.921}, "sites": [["Tl", "3a", 0, 0, 0], ["Tl", "9e", 0.5, 0, 0], ["Y", "3b", 0, 0, 0.5], ["Np", "9d", 0.5, 0, 0.5], ["Se", "6c", 0, 0, 0.2368], ["Se", "18h", 0.1636, 0.8364, 0.5695]], "relaxed_in": "r²SCAN+rVV10", "starting_structure": "a calculated one from the Alexandria database"}, "values": {"refractive_index_at_long_wavelengths": 2.79, "electronic_permittivity": 7.81, "refractive_index_at_589_nm": 3.55, "refractive_index_at_589_nm_by_polarisation": {"across c": 3.85, "along c": 2.95}, "birefringence_at_long_wavelengths": 0.152, "birefringence_at_589_nm": 0.902, "abbe_number": null, "onset_of_direct_absorption_at_1_per_μm_eV": 1.81, "onset_above_band_gap_eV": 0.12, "onset_of_direct_absorption_at_10_per_μm_eV": 2.16, "direct_absorption_at_589_nm_per_μm": 4.7, "efficiency_of_an_ideal_solar_cell_0.5_μm_thick_by_direct_absorption_percent": 24.2}, "ground_state": {"method": "r²SCAN+rVV10", "program": "dft", "energy_above_hull_meV_per_atom": 1, "magnetic_order": "ferromagnetic", "kind_of_order_is_decided_in_this_method": false}, "notes_on_the_results": {"notes": ["Every transition is moved up by 0.77 eV, which makes the least direct gap 1.77 eV, as in HSE06. The band gap in HSE06 is 1.69 eV, and without phonons nothing is absorbed between the two. The calculated cell is nearly 4 copies of a smaller one, whose bands it folds together, so the least direct gap here may be an indirect gap of that smaller cell.", "The transition across r²SCAN+rVV10's least direct gap, at Γ in this cell's folded zone, is weak: its Kane energy 2|p|²/m is 0.20 eV, as a mean over polarisations (0.30 across c and 0.00 along c). That is summed over the 2 transitions within about 0.03 eV of the lowest. The first transition at that point whose mean Kane energy is 1 eV or more lies 0.34 eV higher.", "Some polarisation reaches 1 per μm at 1.80 eV, and at 2.26 eV all of them do, a spread of 0.46 eV. By axis, it is first reached at 1.80 eV across c and 2.26 eV along c.", "Up to 9 eV, the mean ε₂, smoothed by 0.1 eV, has peaks of 5.3 at 2.3 eV and 15 at 5.1 eV.", "Light of 589 nm lies above the direct gap, so the index there is the real part of a complex one, which we haven't tested and which can change fast with the wavelength. The mean index doesn't rise from 656 nm to 486, where it is 3.22 and 2.94, so it has no Abbe number.", "The mean indices, the absorption, its onsets and the efficiency are from n and k averaged over the three principal polarisations, whose permittivities are the eigenvalues of the complex tensor. The electronic permittivity is the mean of those eigenvalues in the static limit, and so needn't be the mean index squared. At 589 nm the three polarisations have indices of 2.95, 3.85 and 3.85, and coefficients 4πk/λ of 0.15, 7.0 and 7.0 per μm. Where the polarisations differ much, a real film or powder can be far from their mean, depending on its grains' size and orientation.", "Sunlight (AM1.5G) offers 22.7 mA/cm² above the band gap of 1.69 eV, of which a film 500 nm thick on a mirror, with no reflection at its front, absorbs 18.9 by direct transitions. With only the radiative loss of a perfect absorber with that gap, a film's efficiency would be 24.2%.", "A first run for the transitions at the least direct gap, which isn't listed, settled in another electronic state. It was repeated from the ground state's saved density, and its time includes finding that density again. That density is from an SCF without the optical output, with a smearing of 0.05 eV, starting moments of up to 3.72 μB (the ground state's reach 3.72) and the setting mixing: {negative_modes: turned}. The listed iterations are the optical run's alone. In a magnet one shift for all transitions is crude, and those within an ion's own shell, which colour many such crystals, are missing. With Tl and Np, spin–orbit coupling could lower the edge by anything from almost nothing to about 1.2 eV, and no value from this spectrum is corrected for that. If p, d or f levels of Tl and Np form a band edge, spin–orbit coupling mixes them, which can brighten a weak or forbidden transition, though not one that parity forbids, and can shrink the spread between polarisations. r²SCAN+rVV10 misplaces the f levels of Np, so the transitions from or to them are unreliable.", "The remaining notes are on the crystal's structure and ground state.", "The magnetic order is undecided, since the lowest states are too close to rank with confidence.", "A run with spin–orbit coupling can settle in several states, so it was started both afresh and from the saved density of a run without the coupling. The start from the density gives the values with the coupling, since it ended 12 meV per Np atom below the fresh start, which had a gap of 0.62 eV. The run without the coupling on the same k-mesh was started from the saved density too, since a fresh one doesn't reliably find the ground state. These starts can't rule out a still lower state. Each run that read the density was on the DFT code, and its time includes a repeat of the run that saved it."]}, "run_times": {"this_property": ["HSE06 single point with band energies, 2 runs (16 atoms, 16 k-points, bands at 2 k-points, spin-polarised): 4.8 to 5.5 min each on 16 vCPUs (AMD EPYC).", "PBEsol+U single point, 2 runs (16 atoms, 9 k-points, spin-polarised): 8 s to 2.6 min each on 4 vCPUs (AMD EPYC).", "PBEsol+U search for the lowest filling of the orbitals (16 atoms, 9 k-points, spin-polarised, light settings): 77 s on 4 vCPUs (AMD EPYC).", "r²SCAN+rVV10 single point with independent-particle optics, 2 runs (16 atoms, 100 k-points, spin-polarised): 6.4 min (1 k-point for the optics, 67 empty bands) and 9.4 min (125 empty bands, k·p interpolation between the k-points) on 16 vCPUs.", "Together these used 7.2 vCPU-hours."]}}